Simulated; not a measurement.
{"step": "CH3Cl* → CH3* + Cl*", "face": "Rh(111)", "about": "Part of a network of reactions for the thermal atomic layer deposition of Rh on itself. The slab was cut from the crystal at rev-vdW-DF2's lattice (a = 3.811 Å), and is 6.6 Å thick, with its lowest 50% of atoms held. In rev-vdW-DF2's tests of this slab with Cl, CO and an adatom, a finer k-mesh than the energies' moved an energy of adsorption by up to 0.01 eV (0.6%), a wider cell (where the site was the same) by 0.04 eV (2.1%), and more held layers by 0.06 eV (3.0%), where the percentages are of those energies' mean size. The clean slab has no moment in rev-vdW-DF2, but r²SCAN+rVV10 has a magnetic state that is 3 meV an atom lower, which isn't used.", "method": "Plane-wave PAW DFT in our DFT code. rev-vdW-DF2 made the structures and vibrations, from starts that learned potentials proposed, and r²SCAN+rVV10, optB88-vdW and RPBE are single points on those structures. optB88-vdW is close kin to rev-vdW-DF2, so their agreement shows little, and RPBE has no dispersion, so it binds large fragments too weakly. A star marks what is adsorbed. Each fragment is alone in its cell on a clean face, where a film that grows is crowded and rough. Energies are electronic, with no zero-point energy unless they say so. The slab is Rh64, with its lowest 32 atoms held, in a cell of 1.01 nm² by 25 Å, with a dipole correction. Its k-mesh is 2×2 shifted for structures and 3×3 shifted for energies, which are extrapolated from a Gaussian smearing of 0.2 eV. Each energy had a search for lower electronic states. rev-vdW-DF2's also tested for a magnet, and the other methods have spin only where it found one. Wavenumbers are with the slab held still, so by the reduced mass the stretch of a bond to one of its atoms is too low, by up to about half where that atom is much the lighter. Reactants and products are each at their lowest found, and apart, from runs that aren't among those timed here. Free molecules and solids were relaxed in rev-vdW-DF2 too, in cells and meshes of their own, and each method has one cutoff for them and the slab. Atoms count as bonded within 1.22 times the sum of their covalent radii plus 0.1 Å, and hollows of different stacking aren't told apart.", "search": "The learned potential PET-MAD began 18 scans and 40 guesses with the bonds half made, and refined the lowest, which it also tried at 24 other places. Another learned potential climbed from 32 copies of the lowest tops. DFT tried 3 of the lowest paths, and a lower one may exist. Moves between sites and conformers are taken to be faster than the step. One calculator jumped between all these structures, which is the likely cause of any warning on its trajectory's energy.", "known_errors": ["Against 15 barriers of small molecules on Ru, Rh, Ir and NiAl, derived from measurements (three are those of functionals that match molecular beams, one of them RPBE), the mean absolute error was 0.41 eV (46% of the mean size) in rev-vdW-DF2, 0.50 (55%) in r²SCAN+rVV10, 0.35 (39%) in optB88-vdW and 0.16 (18%) in RPBE. On average rev-vdW-DF2 put the 7 from the gas 0.56 eV (77%) too low, the 5 splittings on the surface 0.29 eV (31%) too low and the 3 recombinations 0.28 eV (22%) too high. In rev-vdW-DF2, 29 differences between them of over 0.2 eV (0.87 on average) were 58% off, and 86% had the right sign. So rev-vdW-DF2 missed our pass mark (0.2 eV and 25%, with differences under 50% off and 85% right in sign). RPBE met it. Trends between faces are barely tested. No measured case had a halogen, a precursor or a large ligand, or was on Mo or a silicide.", "A random 162 steps were searched again on PET-MAD alone, about three times as hard and from another seed. In rev-vdW-DF2 its top was over 0.1 eV lower (about 14% of a typical barrier) in 24, and that much higher in 11. Only 10 of the lower ones were converged saddles that lead to the products, and those were at most 0.5 eV lower.", "As a test of the program alone, VASP made r²SCAN+rVV10 single points on the same structures for 1099 steps of smaller fragments without spin. Its barriers differed from our DFT code's by a mean 0.004 eV (0.6% of their mean size), and by at most 0.03."], "outcome": "The top is a saddle that was converged on DFT's forces, with a negative curvature along its mode. DFT relaxations from its two sides gave the structures before and after it. Those could stop at 0.05 eV/Å, so either may be a shelf and no true minimum.", "top_above_the_reactants_eV": {"rev-vdW-DF2": 0.8, "r²SCAN+rVV10": 0.84, "optB88-vdW": 0.83, "RPBE": 1.02, "range": "0.22 eV, 25% of their mean size (0.04 eV without RPBE)"}, "top_above_the_free_molecule_eV": {"rev-vdW-DF2": 0.2, "r²SCAN+rVV10": 0.08, "optB88-vdW": 0.19, "RPBE": 1.09, "range": "1.01 eV, 259% of their mean size (0.12 eV without RPBE)", "signs": "agree"}, "reaction_energy_eV": {"rev-vdW-DF2": -1.25, "r²SCAN+rVV10": -1.51, "optB88-vdW": -1.09, "RPBE": -0.81, "range": "0.70 eV, 60% of their mean size (0.42 eV without RPBE)", "signs": "agree"}, "rates": {"about": "By transition-state theory, at kT/h over the highest in free energy of the top and the two sides, with no tunnelling, diffusion or count of equivalent paths. Where two fragments meet, a constant is per site, and is to be multiplied by both coverages. The adsorbate's atoms vibrate harmonically on a rigid slab, with imaginary modes and those under 50 cm⁻¹ raised to that, which understates the entropy of what is loosely bound.", "°C": [200, 300, 400], "forward": {"rev-vdW-DF2_zero_point_change_to_the_top_eV": -0.11, "rev-vdW-DF2_prefactor_over_the_top_at_300_°C_per_s": "6.5e+12", "log10_rate_constant_per_s": {"rev-vdW-DF2": [5.3, 6.7, 7.7], "r²SCAN+rVV10": [4.9, 6.4, 7.4], "optB88-vdW": [5.1, 6.5, 7.5], "RPBE": [3.0, 4.8, 6.1], "range": [2.3, 1.9, 1.6], "range_without_RPBE": [0.4, 0.3, 0.3]}}, "backward": {"rev-vdW-DF2_zero_point_change_to_the_top_eV": 0.01, "rev-vdW-DF2_prefactor_over_the_top_at_300_°C_per_s": "1.5e+14", "log10_rate_constant_per_s": {"rev-vdW-DF2": [-7.8, -3.9, -1.2], "r²SCAN+rVV10": [-11.1, -6.6, -3.5], "optB88-vdW": [-6.4, -2.8, -0.2], "RPBE": [-5.5, -2.0, 0.5], "range": [5.6, 4.6, 4.0], "range_without_RPBE": [4.7, 3.8, 3.3]}}, "from_the_gas": {"about": "Of an ideal gas that is trapped at every collision, and then either leaves or takes this step, on 15 sites a nm².", "collisions_per_site_and_s_at_10_Pa": [11000.0, 10000.0, 9500.0], "log10_chance_per_collision": {"rev-vdW-DF2": [-3.9, -3.5, -3.1], "r²SCAN+rVV10": [-2.7, -2.4, -2.2], "optB88-vdW": [-3.9, -3.4, -3.1], "RPBE": [-13.4, -11.3, -9.8], "range": [10.7, 8.9, 7.6], "range_without_RPBE": [1.2, 1.1, 0.9]}}}, "in_rev-vdW-DF2": {"apart": {"CH3Cl*": "Cl to 1 Rh", "CH3*": "C to 3 Rh", "Cl*": "Cl to 3 Rh"}, "along_the_path": {"before": {"eV_against_the_top_on_the_structures_mesh": -0.73, "parting_C1–Cl5_Å": 1.82, "bonded": "Cl to 1 Rh"}, "top": {"eV_against_the_top_on_the_structures_mesh": 0.0, "parting_C1–Cl5_Å": 2.41, "bonded": "Cl to 3 Rh"}, "after": {"eV_against_the_top_on_the_structures_mesh": -1.94, "parting_C1–Cl5_Å": 3.45, "bonded": "C to 1 Rh; Cl to 3 Rh"}}, "at_the_top": {"bonds_to_the_slab_Å": {"Cl5–Rh(s)": [2.38, 2.39, 2.68]}, "own_bonds_Å": {"C1–H2": 1.09, "C1–H3": 1.1, "C1–H4": 1.09}, "bader_charge_e": -0.19, "bader_charges_e": {"C1": -0.07, "H2": 0.07, "H3": 0.05, "H4": 0.07, "Cl5": -0.3}, "work_function_eV": {"clean": 5.43, "with_it": 4.86}, "d_band_centre_of_the_bonded_atoms_when_clean_eV": -1.77, "largest_move_of_a_slab_atom_Å": 0.06, "wavenumbers_cm-1": "364i 42 59 96 137 152 228 485 614 915 1329 1349 2914 3102 3189", "structure_Å": "C1 0.00 0.00 2.94; H2 -0.28 0.92 3.44; H3 -0.77 -0.46 2.30; H4 0.67 -0.69 3.44; Cl5 1.87 1.11 1.90; Rh(s) 0.79 2.09 0.02; Rh(s) 2.19 -0.32 0.02; Rh(s) 3.55 2.07 0.04"}}, "notes": ["No barrier was sought between the gas and its adsorbed state."], "run_times": ["a search for a fragment's poses with the learned potential PET-MAD (69 atoms): 130 s on 16 vCPUs (AMD EPYC).", "a search for a step's saddles with the learned potential PET-MAD (69 atoms): 1,668 s on 16 vCPUs (AMD EPYC).", "rev-vdW-DF2 search for a saddle and its ends in our DFT code, with the learned potential PET-MAD choosing the steps, 2 runs (69 atoms): 725 to 914 s each on 16 vCPUs (AMD EPYC).", "rev-vdW-DF2 relaxation of a slab in our DFT code (64 atoms): 27 s on 16 vCPUs (AMD EPYC).", "rev-vdW-DF2 single point on a slab in our DFT code, with a search for lower electronic states, 3 runs (64 to 69 atoms): 18 to 405 s each on 16 vCPUs (AMD EPYC).", "r²SCAN+rVV10 single point on a slab in our DFT code, with a search for lower electronic states, 2 runs (64 to 69 atoms): 101 to 240 s each on 16 vCPUs (AMD EPYC).", "optB88-vdW single point on a slab in our DFT code, with a search for lower electronic states, 2 runs (64 to 69 atoms): 40 to 71 s each on 16 vCPUs (AMD EPYC).", "RPBE single point on a slab in our DFT code, with a search for lower electronic states, 2 runs (64 to 69 atoms): 29 to 54 s each on 16 vCPUs (AMD EPYC).", "searches for saddles and their ends with a learned potential, and not DFT (69 atoms): 14 s on one shared H100.", "rev-vdW-DF2 force constants of an adsorbate by finite differences in our DFT code (69 atoms): 529 s on 16 vCPUs (AMD EPYC)."]}